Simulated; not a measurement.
{"formula": "Hf3Ti2As3", "space_group": "P6_3/mcm", "property": "plasma frequency and Fermi velocity", "method": {"name": "r²SCAN", "program": "The DFT code and BoltzTraP2 26.3.1", "known_error": "In our tests on 28 metals, its plasma frequencies missed the measured ones by 13% in the median and were mostly too high, most of all in the magnets Fe and FeSn, at 1.7 and 2.6 times the measured."}, "notes": ["BoltzTraP2 interpolated the bands from 7280 irreducible k-points. The sums over the Fermi surface are at 300 K, without spin–orbit coupling. The plasma frequency is Drude's, unscreened. All electrons are taken to have one mean free path λ, which isn't calculated. Correlations that make electrons heavier are left out."], "structure": {"cell": {"a": 7.774, "c": 5.297}, "sites": [["Hf", "6g", 0.254, 0, 0.25], ["Ti", "4d", "1/3", "2/3", 0], ["As", "6g", 0.6086, 0, 0.25]], "relaxed_in": "r²SCAN", "starting_structure": "a calculated one, made by putting other elements into a structure from the Materials Project or the Crystallography Open Database and relaxing it with the learned potential PET-OMat"}, "values": {"plasma_frequency_eV": 2.45, "rms_fermi_velocity_1e5_m_per_s": 2.29, "resistivity_times_mean_free_path_1e-16_ohm_m2": 20.1, "lowest_plasma_frequency_eV": 2.16, "highest_plasma_frequency_eV": 2.96, "resistivity_times_mean_free_path_along_best_axis_1e-16_ohm_m2": 14.8, "resistivity_times_mean_free_path_along_worst_axis_1e-16_ohm_m2": 24.5}, "ground_state": {"method": "r²SCAN", "program": "dft", "energy_above_hull_meV_per_atom": 88, "magnetic_order": "none"}, "notes_on_the_results": {"notes": ["The plasma frequency is 2.16 eV in the ab plane and 2.96 along c, with a root mean square of 2.45. On their own k-mesh, these sums have 0.77 states per eV and atom at the Fermi level.", "The resistivity times λ is 24.5 × 10⁻¹⁶ Ω m² in the ab plane and 14.8 along c, with a harmonic mean of 20.1."]}, "run_times": {"this_property": ["r²SCAN single point with band energies, 19 runs (16 atoms, 200 k-points): from 16 s (bands at 35 k-points) to 3.0 min (bands at 1,350 k-points) on 16 vCPUs (Intel Xeon), summing to 29 min.", "BoltzTraP2, band interpolation and Boltzmann transport, 6 runs (16 atoms, 10 bands): from 3 s (35 irreducible k-points) to 74 s (2,700 irreducible k-points) on 4 vCPUs (Intel Xeon), summing to 1.8 min.", "BoltzTraP2, band interpolation and Boltzmann transport (16 atoms, 10 bands, 7,280 irreducible k-points): 6.2 min on 32 vCPUs (AMD EPYC).", "Together these used 11 vCPU-hours."]}}